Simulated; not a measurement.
{"formula": "Rb3K(O2)4", "space_group": "I-42m", "property": "electric field gradients and quadrupole couplings", "method": {"name": "r²SCAN", "program": "dft", "known_error": "In our tests on 74 crystals, none a known magnet or with a U, 83 quadrupole couplings lay typically 10% from the measured ones, but small ones can be far off, and in four salts with nearly degenerate d orbitals Fe's Mössbauer splittings were mostly 1.6 to 3 times too large."}, "notes": ["The gradients are for atoms at rest. Vzz is the tensor's principal value of largest size. A coupling is the size of eQVzz/h, for the isotope's tabulated quadrupole moment Q (Stone, IAEA, INDC(NDS)-0833, 2021). A site's number counts its element's sites in the structure's order.", "The gradients are those of the magnetic state, whose order, uneven filling of the orbitals or slight distortion can give a site a gradient or an asymmetry that the structure's symmetry forbids. Where it makes a site's atoms differ, the largest is given. An NQR line leaves out the hyperfine field of that order, which would split it.", "The remaining notes are on the crystal's structure and ground state.", "Where the moments lie on non-metals, the gap in r²SCAN can be far narrower than a hybrid functional's.", "r²SCAN can choose the wrong magnetic order, or give one to a crystal that really has none."], "caution": "Some of these results are doubtful; see the notes after them.", "structure": {"cell": {"a": 7.634, "c": 8.499}, "sites": [["Rb", "2a", 0, 0, 0], ["Rb", "4d", 0, 0.5, 0.25], ["K", "2b", 0, 0, 0.5], ["O", "8i", 0.1698, 0.1698, 0.261], ["O", "8i", 0.2413, 0.2413, 0.3892]], "relaxed_in": "r²SCAN", "starting_structure": "a calculated one from the Alexandria database"}, "values": {"sites": {"Rb1": {"Vzz_1e21_V_per_m2": -0.42, "asymmetry": 0.02, "isotope": "87Rb", "quadrupole_coupling_size_MHz": 1.35, "highest_NQR_line_MHz": 0.674}, "Rb2": {"Vzz_1e21_V_per_m2": 9.1, "asymmetry": 0.01, "isotope": "87Rb", "quadrupole_coupling_size_MHz": 29.4, "highest_NQR_line_MHz": 14.7}, "K": {"Vzz_1e21_V_per_m2": -0.37, "asymmetry": 0.04, "Vzz_axis": "along c", "isotope": "39K", "quadrupole_coupling_size_MHz": 0.537, "highest_NQR_line_MHz": 0.269}, "O1": {"Vzz_1e21_V_per_m2": -25.5, "asymmetry": 0.81, "isotope": "17O", "quadrupole_coupling_size_MHz": 15.8, "highest_NQR_line_MHz": 4.31}, "O2": {"Vzz_1e21_V_per_m2": -25.1, "asymmetry": 0.82, "isotope": "17O", "quadrupole_coupling_size_MHz": 15.6, "highest_NQR_line_MHz": 4.24}}}, "ground_state": {"method": "r²SCAN", "program": "dft", "energy_above_hull_meV_per_atom": 50, "magnetic_order": "antiferromagnetic"}, "notes_on_the_results": {"notes": ["Where the asymmetry is near 1, Vzz's sign and axis say little."]}, "run_times": {"this_property": ["r²SCAN single point with electric field gradients (12 atoms, 192 k-points, spin-polarised): 43 s on 16 vCPUs (Intel Xeon)."]}}